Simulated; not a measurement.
{"formula": "Mo2C", "space_group": "P-31m", "property": "dilute substitutional solute", "of": {"solute": "Ta", "on_the_site_of": "Mo"}, "method": {"name": "r²SCAN supercell, relaxed in a fixed cell and corrected for its strain", "program": "dft", "known_error": "In pure non-magnetic metals, plain r²SCAN missed 22 measured heats of solution by 0.13 eV on average and up to 0.5, 32 changes of volume by 0.6 Å³ and up to 3.8, with transition metals' the worst, and 18 bindings with a vacancy by 0.07 eV and up to 0.2, and all three heats at saturation were 0.3 to 0.7 eV too high; no compound was checked."}, "notes": ["One atom of Ta took the place of one of Mo in a supercell of 72 atoms that repeats every 9.5 Å, and the atoms were relaxed in the fixed cell."], "values": {"replaces": "Mo", "heat_of_solution_from_its_element_eV": -0.96, "chemical_potential_of_the_replaced_atom_for_that_heat_from_its_element_eV": -0.02, "heat_of_solution_at_saturation_eV": 0.13, "change_of_volume_Å3_per_solute_atom": 1.9}, "structure": {"cell": {"a": 5.214, "c": 4.756}, "sites": [["Mo", "6k", 0.3333, 0, 0.2485], ["C", "1a", 0, 0, 0], ["C", "2d", "1/3", "2/3", 0.5]], "relaxed_in": "r²SCAN", "starting_structure": "a calculated one from the Open Quantum Materials Database"}, "ground_state": {"method": "r²SCAN", "program": "dft", "energy_above_hull_meV_per_atom": 19, "magnetic_order": "none"}, "notes_on_the_results": {"notes": ["Its heat of solution on Mo is −0.96 eV, counted from bcc Ta (space group Im-3m), so dissolving it gives off heat. That is for the growth of the host that favours the solute most, with a chemical potential, counted from the element at 0 K, of −0.02 eV for Mo, in equilibrium with solid MoC from the Materials Project. At saturation the heat on Mo is 0.13 eV, with chemical potentials, counted from the elements at 0 K, of −1.06 eV for Ta and 0.00 eV for Mo, in equilibrium with elemental Mo and solid Ta₄MoC₄ from Alexandria. That heat depends on how stable solid Ta₄MoC₄ really is, for which only a predicted structure was used. The higher the heat at saturation, the less dissolves there. The other elements' sites weren't calculated, and may be cheaper.", "Relaxing moves the nearest atoms: 3 C by 0.03 Å outwards on average. The Ta ends 0.03 Å off the site, and as nearest neighbours has 3 C at 2.14 Å. By the cell's stress and the host's bulk modulus, each atom of Ta would swell the crystal by 1.9 Å³, or 16% of a mean atom's volume. The Ta has next to no moment.", "No site between the atoms was calculated. The cell was relaxed again after the Ta had been pushed 0.3 Å off its place, so that no symmetry could hold it. That gained no more than 0.02 eV. A lower form may still have been missed. Zero-point motion and the entropy of vibrations are left out.", "The remaining notes are on the crystal's structure and ground state.", "The crystal lies 19 meV per atom above another structure of this formula, one from the Materials Project in space group Pbcn."]}, "run_times": {"this_property": ["Choice of a supercell: 2 s on 16 vCPUs (AMD EPYC).", "r²SCAN single point, 2 runs (9 atoms, 1,536 k-points): 3 s each on one H100 GPU.", "r²SCAN single point, 3 runs: from 9 s (9 atoms, 1,536 k-points) to 5.5 min (72 atoms, 192 k-points) on 16 vCPUs, summing to 7.2 min.", "r²SCAN relaxation in a fixed cell, 3 runs (72 atoms, 3×3×3 k-mesh): from 70 s (4 steps) to 1.8 min (6 steps) on 16 vCPUs (AMD EPYC), summing to 4.4 min.", "Together these used 3.1 vCPU-hours and 5 s of an H100.", "Its runs, timed or not, include those on the perfect crystal, but not any shared ones behind its elements' energies and its competing phases."]}}